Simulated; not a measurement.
{"formula": "K2NaInCl4", "space_group": "P2/m", "property": "effective masses", "method": {"name": "r²SCAN+rVV10 without spin–orbit coupling or phonons, as the bare bands' conductivity masses, averaged over each edge's carriers at 300 K", "program": "The DFT code and BoltzTraP2 26.3.1", "known_error": "We have no test on bands as narrow as its holes', whose masses depend strongly on the functional, and whose real carriers often hop as small polarons, while in our tests the electrons' masses of 12 semiconductors were 8% off HSE06's."}, "notes": ["A carrier's mass is the harmonic mean over directions.", "The distance to the next band is the least at one k-point, among the states within 0.1 eV of the edge.", "Spin–orbit coupling on its heavy atoms can change the masses markedly.", "Coordinates of k are in the reciprocal axes of the conventional cell.", "The remaining notes are on the crystal's structure and ground state.", "The gap of a halide in r²SCAN+rVV10 is typically 25 to 35% too narrow, by our tests."], "structure": {"cell": {"a": 7.388, "b": 4.309, "c": 7.63, "beta": 109.12}, "sites": [["K", "1a", 0, 0, 0], ["K", "1f", 0, 0.5, 0.5], ["Na", "1e", 0.5, 0.5, 0], ["In", "1g", 0.5, 0, 0.5], ["Cl", "2m", 0.2661, 0, 0.771], ["Cl", "2n", 0.257, 0.5, 0.231]], "relaxed_in": "r²SCAN+rVV10", "starting_structure": "a calculated one from the Alexandria database"}, "values": {"electron_mass_mₑ": 0.75, "electron_masses_by_direction_mₑ": {"along b": 0.59, "at 6° from c": 0.63, "at 6° from the normal to the bc plane": 1.4}, "electron_density_of_states_mass_mₑ": 0.76, "effective_density_of_conduction_states_at_300_K_per_cm3": 1.7e+19, "conduction_bottom_at": "zone-boundary point k = (0.5, 0, 0)", "distance_to_the_next_conduction_band_eV": 1.05, "hole_mass_mₑ": 3.7, "hole_masses_by_direction_mₑ": {"at 3° from c": 1.9, "along b": 4.9, "at 3° from the normal to the bc plane": 14}, "hole_density_of_states_mass_mₑ": 4.1, "effective_density_of_valence_states_at_300_K_per_cm3": 2.1e+20, "valence_top_at": "zone-boundary point k = (0.5, 0.5, 0)", "distance_to_the_next_valence_band_eV": 2.06}, "ground_state": {"method": "r²SCAN+rVV10", "program": "dft", "energy_above_hull_meV_per_atom": 68, "magnetic_order": "none"}, "run_times": {"this_property": ["r²SCAN+rVV10 single point with band energies, 5 runs (8 atoms, 48 k-points): from 8 s (bands at 72 k-points) to 14 s (bands at 260 k-points) on 16 vCPUs (Intel Xeon), summing to 49 s.", "BoltzTraP2, band interpolation and Boltzmann transport (8 atoms, 2 bands, 580 irreducible k-points): 5 s on 4 vCPUs (AMD EPYC).", "Together these used 13 vCPU-minutes."]}}